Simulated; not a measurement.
{"formula": "Ru5Ga4Ge", "space_group": "P4/mmm", "property": "Bader charges", "method": {"name": "r²SCAN, with Bader's analysis of the density", "program": "our DFT code", "known_error": "In our tests on over 100 crystals, our DFT code's and VASP's mean charges of an element differed by 0.01 e in the median, and by about 0.3 e at most, in perchlorates, where our DFT code's match a calculation with all the electrons."}, "notes": ["Sites are numbered by element in the order of the structure's list, and are given only where an element's atoms differ by 0.05 e or more.", "A Bader charge is not an oxidation state: in a salt it's usually smaller, and in an alloy it also counts how the atoms share the space.", "Our own script averages the atoms' charges, and gives any maximum of the density on a bond between two like atoms of a non-metal or metalloid to those atoms.", "Electrons between the atoms, as in an electride, count as an atom's unless the density has a maximum there."], "structure": {"cell": {"a": 2.998, "c": 15.008}, "sites": [["Ru", "1a", 0, 0, 0], ["Ru", "2g", 0, 0, 0.2001], ["Ru", "2g", 0, 0, 0.4028], ["Ga", "2h", 0.5, 0.5, 0.0998], ["Ga", "2h", 0.5, 0.5, 0.2983], ["Ge", "1d", 0.5, 0.5, 0.5]], "relaxed_in": "r²SCAN", "starting_structure": "a calculated one from the Alexandria database"}, "values": {"mean_charges_e": {"Ru": -0.53, "Ga": 0.56, "Ge": 0.42}, "charges_of_unlike_sites_e": {"Ru1": -0.56, "Ru2": -0.58, "Ru3": -0.47}, "mean_basin_volumes_Å3": {"Ru": 16.0, "Ga": 10.8, "Ge": 11.7}}, "ground_state": {"method": "r²SCAN", "program": "our DFT code", "energy_above_hull_meV_per_atom": 4, "magnetic_order": "none"}, "run_times": {"this_property": ["Our DFT code, r²SCAN single point with Bader charges (10 atoms, 676 k-points): 27 s on 4 vCPUs (AMD EPYC)."]}}